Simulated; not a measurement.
{"formula": "Ce2NiF10·8H2O", "space_group": "P2_1/c", "property": "magnetic ground state among collinear orders", "method": {"name": "r²SCAN+U+rVV10 (U = 2.4 eV on Ni)", "program": "dft", "known_error": "On oxides and halides with a U in our tests, it told rightly whether a magnet has a net moment or is an antiferromagnet in 158 of 184, missed measured ordered moments by 0.3 μB on average, and gave an order to 10 of 11 that really have none."}, "notes": ["The moments are spins alone, and a site's is that within a sphere whose radius is about 0.4 of its atom's shortest bond.", "In our tests on five chlorides and bromides, the gap in r²SCAN with a U was up to 1.5 eV too narrow. We have tested no fluoride, whose gap may be several eV too narrow."], "caution": "Some of these results are doubtful; see the notes after them.", "values": {"magnetic_order": "ferromagnetic", "kind_of_order_is_decided_in_this_method": false, "net_moment_μB_per_formula_unit": 2.0, "magnetisation_T": 0.071, "site_moments_μB": {"Ni": 1.74}, "list_of_orders": [{"order": "parallel spins", "energy_meV_per_magnetic_atom": 0}, {"order": "spins opposed in none of the Ni–Ni pairs at 5.58 Å, none at 6.94 Å and all at 10.81 Å", "energy_meV_per_magnetic_atom": 0.0}, {"order": "spins opposed in half of the Ni–Ni pairs at 5.58 Å, none at 6.94 Å and none at 10.81 Å", "energy_meV_per_magnetic_atom": 0.0}, {"order": "spins opposed in half of the Ni–Ni pairs at 5.58 Å, all at 6.94 Å and none at 10.81 Å", "energy_meV_per_magnetic_atom": 0.1}, {"order": "spins opposed in all of the Ni–Ni pairs at 5.58 Å, none at 6.94 Å and all at 10.81 Å", "energy_meV_per_magnetic_atom": 0.1}]}, "structure": {"cell": {"a": 10.814, "b": 6.94, "c": 8.74, "beta": 94.61}, "sites": [["Ce", "4e", 0.4529, 0.1542, 0.8231], ["Ni", "2a", 0, 0, 0], ["O", "4e", 0.0279, 0.2233, 0.4303], ["O", "4e", 0.1016, 0.6191, 0.3327], ["O", "4e", 0.1628, 0.014, 0.1365], ["O", "4e", 0.2127, 0.5691, 0.9624], ["H", "4e", 0.0188, 0.6791, 0.1643], ["H", "4e", 0.0991, 0.1378, 0.4506], ["H", "4e", 0.1447, 0.7358, 0.3774], ["H", "4e", 0.1651, 0.5237, 0.3109], ["H", "4e", 0.1838, 0.1361, 0.1881], ["H", "4e", 0.2383, 0.5211, 0.5892], ["H", "4e", 0.2593, 0.5948, 0.0602], ["H", "4e", 0.2778, 0.5379, 0.8954], ["F", "4e", 0.2509, 0.1669, 0.7824], ["F", "4e", 0.3839, 0.6442, 0.2069], ["F", "4e", 0.3847, 0.5644, 0.4982], ["F", "4e", 0.3974, 0.0278, 0.2866], ["F", "4e", 0.4298, 0.2033, 0.5619]], "relaxed_in": "r²SCAN+U+rVV10 (U = 2.4 eV on Ni)", "starting_structure": "a measured one from the Crystallography Open Database"}, "ground_state": {"method": "r²SCAN+U+rVV10", "program": "dft", "energy_above_hull_meV_per_atom": 0}, "notes_on_the_results": {"notes": ["By their coarse meshes of k-points, the list's energies can be several meV off.", "The lowest orders that were compared lie within 1 meV per magnetic atom of each other, so in this method the crystal would order only below about 10 K, if at all, unless other pairs of spins couple more strongly.", "The magnetic order is undecided, since the lowest states are too close to rank with confidence. One of them has opposed spins and no net moment, and the values are for another.", "This is the lowest state found from nine collinear starts. The list's distances and energies, per Ni, are from rougher runs with fewer k-points, on the structure relaxed from parallel spins. The list leaves out further states, from +0.1 up."]}}